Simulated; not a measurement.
{"material": "amorphous Ti₄₂Bi₃₃Nb₂₅ oxide", "nominal_atomic_percent": {"Bi": 11.15, "Nb": 8.45, "O": 66.22, "Ti": 14.19}, "how_its_cells_were_made": "The learned potential PET-MAD-S 1.6 cooled 6 melts of about 102 atoms (starting temperature 3500 to 4100 K) at 77 to 90 K/ps, with its pressure corrected to DFT's, to 45% of their starting temperature, and then to 300 K in a few ps. VASP, in r²SCAN+rVV10 without spin, then relaxed each glass's atoms and volume at 0 K. Springs kept the hot anions from pairing. So fast a quench leaves more disorder than a real glass has, and the composition may really crystallise or unmix.", "cell": "Number 1 of 6. One cell's values scatter about the glass's.", "atoms_in_the_cell": {"Bi": 11, "Nb": 9, "O": 67, "Ti": 14}, "structure": {"method": "A learned potential's quench, last relaxed in r²SCAN+rVV10 by our DFT code.", "cubic_cell_side_angstrom": 11.04, "positions_angstrom": {"Bi": [[1.27, 8.83, 4.39], [7.08, 7.16, 5.72], [4.69, 3.09, 10.4], [5.4, 9.67, 3.23], [5.96, 10.78, 10.05], [10.32, 2.28, 8.15], [8.03, 3.66, 5.49], [0.62, 8.04, 0.53], [4.54, 3.12, 4.73], [3.19, 0.34, 7.02], [4.57, 7.06, 0.14]], "Nb": [[1.19, 5.1, 4.29], [7.91, 8.0, 0.64], [8.98, 8.36, 8.71], [3.91, 8.19, 6.52], [7.07, 2.04, 1.62], [2.63, 10.64, 0.96], [1.59, 1.29, 3.68], [9.43, 6.52, 3.36], [9.68, 0.24, 0.94]], "O": [[9.17, 4.77, 1.93], [2.42, 6.67, 10.98], [10.96, 5.74, 10.98], [4.95, 6.58, 6.91], [2.53, 1.19, 10.89], [3.04, 0.6, 2.61], [6.68, 3.36, 3.22], [8.79, 6.89, 9.98], [5.83, 3.78, 6.3], [7.03, 0.86, 3.08], [9.04, 7.75, 4.62], [6.91, 6.5, 0.9], [0.23, 8.46, 6.25], [6.96, 9.08, 1.81], [2.73, 4.33, 5.35], [10.77, 0.87, 10.36], [2.63, 1.6, 5.17], [4.64, 5.5, 1.57], [6.18, 3.41, 8.76], [1.08, 2.88, 7.26], [9.43, 10.66, 2.72], [9.42, 10.25, 8.46], [4.96, 1.36, 6.19], [6.53, 3.77, 0.85], [2.42, 7.69, 7.51], [7.71, 1.85, 6.49], [2.38, 3.69, 10.92], [4.85, 5.52, 9.67], [5.16, 5.32, 3.99], [5.58, 1.38, 0.63], [9.37, 4.07, 7.33], [0.85, 5.71, 6.12], [4.38, 7.91, 2.45], [8.65, 4.15, 9.97], [5.48, 8.35, 4.98], [9.8, 9.56, 0.15], [4.54, 9.49, 7.65], [7.44, 8.89, 9.99], [9.44, 7.54, 1.73], [3.01, 9.72, 5.5], [7.32, 10.41, 5.14], [0.22, 3.5, 1.37], [9.06, 2.29, 1.43], [1.33, 5.5, 8.54], [0.58, 0.01, 4.32], [0.07, 3.34, 9.91], [1.53, 9.77, 10.51], [0.53, 1.02, 1.66], [2.88, 7.15, 4.75], [0.81, 3.13, 3.77], [7.55, 5.98, 3.5], [7.15, 5.71, 7.82], [4.23, 9.91, 0.61], [10.13, 4.78, 4.2], [4.74, 1.3, 8.92], [9.63, 6.78, 7.63], [2.41, 5.26, 2.89], [11.01, 8.34, 9.01], [9.52, 0.16, 5.85], [9.19, 2.23, 4.09], [7.01, 0.39, 8.22], [3.64, 4.03, 7.88], [0.38, 6.74, 3.47], [0.96, 0.13, 7.99], [1.69, 9.28, 1.98], [7.9, 0.52, 0.31], [7.81, 8.72, 7.2]], "Ti": [[8.09, 10.68, 6.81], [5.29, 5.03, 7.98], [6.35, 5.03, 2.32], [8.61, 0.36, 4.2], [0.58, 7.22, 7.39], [6.06, 1.96, 7.56], [1.55, 5.18, 10.31], [2.02, 4.37, 7.15], [1.04, 2.24, 0.15], [10.09, 3.33, 2.86], [3.85, 6.38, 3.34], [0.18, 10.33, 9.25], [8.7, 5.36, 8.57], [9.86, 4.32, 0.24]]}}, "density": {"method": "The volume that VASP's r²SCAN+rVV10 gave after the learned potential's quench.", "known_error": "It was 4% from the measured density (root mean square) in 45 oxide glasses and dense films.", "g_per_cm3": 6.02}, "thermal_conductivity": {"method": "Calculated by the harmonic theory of Allen and Feldman, in r²SCAN+rVV10 without spin, by our plane-wave PAW DFT code. That relaxed the cell's atoms again at its volume, to 0.003 eV/Å, and found its force constants by perturbation theory, at 500 eV and Γ. They were interpolated to 4×4×4 wavevectors, with the long-ranged forces of the Born charges. A mode's diffusivity sums its couplings to the others by the heat flux, and we gave that sum's delta function a Gaussian's standard deviation of 1.1 meV, which is four spacings of the lower half of the modes. The modes have Bose–Einstein statistics, and the structure is frozen at every temperature. Anharmonicity, the long free paths of sound waves, any electrons' heat and a film's interfaces are left out.", "known_error": "It usually reads low, and it failed its check on films. For about 55 bulk oxide glasses at room temperature, it gave a median 0.8 of the measured value, and 0.65 to 1.1 for eight in ten. About a quarter of those were measured as diffusivities, which we multiplied by our own heat capacities. For 19 oxide and nitride films the median was 0.8 too, but that range was 0.5 to 1.6, and it predicted the changes between one laboratory's films no better than assuming none. In–Zn and In–Ga–Zn oxides read 0.45 to 0.75, and no oxide of Hf or Zr could be checked. Other temperatures are nearly unchecked, and the cold values can be much lower still, as Si₃N₄'s was at 100 K.", "at_300_k_w_per_m_k": 0.776, "along_x_y_and_z_at_300_k_w_per_m_k": [0.759, 0.78, 0.787], "by_temperature_w_per_m_k": {"100 K": 0.372, "150 K": 0.524, "200 K": 0.636, "250 K": 0.717, "300 K": 0.776, "400 K": 0.849, "500 K": 0.89, "600 K": 0.915}}, "dielectric_response": {"method": "Perturbation theory in r²SCAN+rVV10 by our DFT code, on a shifted 2×2×2 mesh, with the ions' part from the harmonic modes at Γ. One soft mode can dominate that part in a cell.", "known_error": "These weren't themselves checked against measurements. In 356 oxide cells both constants were a median 2% above those of a method in VASP, whose static constant erred by about 25% against measured oxides. That one was 1.6 to 1.8 times too high for five of nine films with much La or Zr, and only 0.4 to 0.6 of the four highest measured constants, those of Nb₂O₅, SrTa₂O₆, LaLuO₃ and a bismuth borate.", "electronic_dielectric_constant": 5.38, "static_dielectric_constant": 29.7, "mean_born_charges_e": {"Bi": 4.68, "Nb": 5.98, "O": -2.61, "Ti": 4.97}}, "run_times": ["r²SCAN+rVV10 relaxation, perturbation theory with a field and Allen–Feldman sums in our DFT code (101 atoms): 760 s on 16 vCPUs (AMD EPYC)."]}